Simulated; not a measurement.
{"material": "amorphous SiO₂/largely crystalline HfO₂ with an oxide layer of 50% Ga and 50% Lu", "family": "dipole layers between amorphous silica and largely crystalline hafnia", "design": {"dopant": "Ga", "codopant": "Lu", "share": 50}, "added_cations_1e14_per_cm2": {"Ga": 3.63, "Lu": 3.63}, "method": "Learned potentials made this structure. NEP89 quenched the two films, and PET-MAD relaxed them, and then, with every mass set to 25 u, melted the middle of the stack at 5000 K, held it at 3200 K for 4.5 ps, cooled it to 1400 K in 9 ps and then to 100 K, and relaxed it. r²SCAN at 500 eV (PAW, Γ point, dipole correction) then relaxed it for up to 12 steps, towards 0.12 eV/Å. Atoms tagged 0 stayed where the potentials put them, and those tagged 2 moved as one body. The undoped stacks' and crystalline oxides' values were calculated beforehand in the DFT code, with the same PAW files. A threshold shift is the vacuum step of a blank, which is the same stack with a layer of HfO₂, less this stack's.", "check_against_measurements": "This method missed its check: for six elements, differences between mean shifts were 0.32 V off, where 0.25 was allowed and predicting no change gives 0.44. That supports a large change's direction, and not its size. The other quantities are unchecked. No measured shift was compared for Ga. No measured shift was compared for Lu.", "limits": "There is no silicon channel, gate metal or fixed charge, and the layer was put at the interface by hand. The potentials have no explicit long-range electrostatics. PET-MAD's energies favour large dipoles more than r²SCAN's do, so it probably exaggerates differences between layers. The slab's free faces can set its gap. The melt's height is fixed by an assumed volume for each oxide, which the added thickness mostly repeats.", "note": "This is one small glass. Its step scatters from glass to glass by 0.6 to 1.2 V, depending on the layer, so only the mean of many is a prediction. A state's shares are as the DFT code divides it among the atoms, and another division would give other shares.", "zero_of_the_shifts": "The blank only adds HfO₂ to HfO₂, which should shift nothing, yet its vacuum step lies 0.26 ± 0.05 V from that of the stack with no layer, for an unknown cause. So the zero of these shifts is unsure by about that much, and those from the blank were mostly more negative than the measured ones.", "threshold_shift_of_all_cells_V": {"mean": 0.022, "standard_error": 0.071, "cells": 127, "mean_from_the_stack_with_no_layer": 0.288}, "r2SCAN": {"vacuum_step_hafnia_less_silica_eV": -1.089, "slab_gap_eV": 3.921, "highest_filled_state_shares": {"O": 0.92, "Si": 0.0, "Hf": 0.04, "Lu": 0.03, "Ga": 0.01}, "lowest_empty_state_shares": {"O": 0.58, "Si": 0.04, "Hf": 0.2, "Lu": 0.07, "Ga": 0.11}, "threshold_shift_V": -0.528, "largest_force_left_eV_per_angstrom": 0.108, "dopants": {"Ga": {"effective_coordination_number": 4.26, "oxygen_bond_angstrom": 1.884, "share_of_its_oxygens_on_Si": 0.44, "share_of_its_oxygens_on_Hf": 0.44}, "Lu": {"effective_coordination_number": 4.28, "oxygen_bond_angstrom": 2.135, "share_of_its_oxygens_on_Si": 0.5, "share_of_its_oxygens_on_Hf": 0.39}}, "Si_O_Si_bridges": 41, "oxygens_on_one_Si": 14, "O_O_bonds": 0}, "structure_from_the_learned_potentials": {"cell_angstrom": [10.5, 10.5, 29.0], "elements": "O O O O Si O Si O O O O O Si O O Si Si Si O Si Si O O O Si O Si O O Si O O O Si O O O O O Si Si O O Si O O O O O Si Si O O O O O O Si Si O Si O O O Si Si O O Si O O Si O O Hf Hf O O O O O O O O O Hf Hf O Hf O Hf Hf Hf Hf O O Hf O Hf O O O O O O O O Hf Hf O Hf Hf Hf O O O Hf O O O O O O Hf O Hf O O O O O O Hf Hf O O O Hf O O O O Hf Hf O Lu O O Ga Ga Lu Ga O O O Lu Lu O O O O O O Ga", "tags": "10110000110111101011100100001110110111110001000101110100000011100101001011211212112221121211122221221211121222221122222121121111121221211112221211111111111111111111", "positions_angstrom": [[3.581, 7.982, 10.532], [8.443, 6.073, 7.888], [6.197, 3.945, 11.805], [5.16, 6.761, 17.992], [9.724, 2.888, 8.369], [2.887, 0.908, 8.074], [4.263, 3.494, 7.042], [10.034, 6.24, 5.878], [0.759, 9.08, 10.186], [0.582, 1.408, 11.875], [4.219, 4.968, 6.375], [9.973, 6.503, 10.251], [3.641, 1.759, 9.27], [4.918, 5.67, 10.285], [8.716, 8.461, 16.124], [7.697, 0.242, 5.899], [2.144, 1.184, 12.054], [8.454, 5.959, 6.255], [9.662, 9.636, 12.969], [0.814, 6.136, 11.099], [6.303, 5.398, 11.089], [3.634, 6.554, 8.237], [2.22, 6.694, 6.072], [8.397, 2.554, 12.789], [1.938, 1.7, 6.988], [7.77, 4.581, 5.665], [6.352, 8.117, 6.159], [4.83, 7.526, 6.014], [7.67, 5.248, 10.188], [5.824, 0.349, 10.713], [6.531, 1.25, 11.899], [3.028, 2.708, 6.286], [8.899, 8.758, 8.988], [8.993, 5.607, 9.309], [8.655, 2.882, 7.182], [9.239, 2.091, 9.664], [6.722, 8.945, 13.46], [0.515, 4.854, 12.083], [2.887, 1.755, 10.697], [6.792, 2.74, 12.691], [7.491, 9.409, 8.542], [9.236, 10.458, 5.456], [0.541, 7.594, 7.973], [3.587, 8.975, 11.802], [6.641, 9.567, 5.427], [3.904, 3.24, 8.634], [10.012, 4.357, 9.004], [6.85, 9.862, 9.969], [6.643, 8.289, 7.742], [3.596, 6.51, 9.836], [8.937, 6.976, 15.428], [4.745, 10.033, 11.56], [7.672, 0.173, 7.533], [3.689, 8.2, 13.172], [0.144, 10.117, 7.74], [0.609, 8.67, 5.572], [5.844, 3.1, 6.871], [0.024, 8.908, 8.821], [0.727, 7.261, 6.373], [7.322, 1.73, 5.347], [3.858, 7.47, 14.607], [2.653, 1.704, 13.451], [2.17, 5.843, 10.268], [1.306, 0.767, 5.815], [0.179, 10.134, 6.11], [6.619, 7.356, 13.551], [0.671, 2.4, 7.788], [8.01, 6.763, 14.132], [3.73, 6.478, 6.639], [7.495, 7.1, 5.613], [5.131, 1.193, 9.543], [7.357, 3.101, 6.253], [5.068, 1.8, 19.975], [4.071, 2.144, 16.112], [7.556, 7.069, 23.225], [1.183, 3.626, 19.453], [2.613, 8.628, 19.524], [8.704, 1.82, 23.653], [0.282, 1.856, 16.471], [9.03, 3.571, 21.84], [0.028, 4.264, 17.851], [8.199, 7.576, 18.909], [3.453, 5.316, 23.65], [1.056, 3.567, 21.647], [1.017, 8.819, 23.605], [1.591, 10.422, 19.496], [6.611, 3.312, 19.486], [8.705, 8.818, 23.653], [3.863, 1.934, 18.137], [6.304, 3.572, 21.64], [3.996, 8.56, 17.797], [6.211, 2.254, 16.139], [6.395, 7.018, 19.544], [7.556, 3.57, 23.226], [3.459, 8.823, 23.649], [6.263, 8.821, 23.594], [4.895, 8.822, 22.12], [10.317, 2.052, 19.701], [10.147, 8.82, 22.131], [3.458, 1.82, 23.649], [7.536, 5.112, 19.443], [3.775, 3.57, 21.832], [5.972, 9.127, 17.648], [2.677, 6.356, 14.708], [5.389, 8.814, 19.99], [3.78, 7.07, 21.84], [7.674, 1.697, 19.773], [4.895, 1.822, 22.119], [7.559, 0.068, 23.226], [1.014, 1.821, 23.608], [10.147, 1.821, 22.132], [2.309, 3.568, 23.23], [6.444, 0.137, 19.375], [1.039, 7.266, 12.276], [9.028, 7.073, 21.835], [6.259, 5.32, 23.597], [2.309, 7.07, 23.23], [6.306, 7.068, 21.638], [1.058, 7.072, 21.646], [5.138, 5.306, 20.072], [3.779, 0.072, 21.833], [2.444, 5.267, 19.872], [5.258, 3.661, 17.957], [2.313, 0.069, 23.231], [8.234, 10.299, 18.134], [9.117, 5.658, 18.391], [7.272, 0.57, 15.461], [7.797, 2.812, 17.358], [2.336, 1.88, 19.545], [1.011, 5.324, 23.598], [3.216, 10.493, 18.059], [8.701, 5.322, 23.649], [4.892, 5.319, 22.122], [3.93, 5.211, 18.469], [6.263, 1.822, 23.593], [2.594, 3.764, 17.731], [10.384, 5.404, 20.061], [9.476, 1.624, 17.882], [8.572, 5.837, 16.505], [9.032, 0.07, 21.84], [1.057, 0.069, 21.65], [6.306, 0.069, 21.64], [1.375, 7.042, 19.587], [10.143, 5.323, 22.125], [0.033, 8.758, 20.046], [9.913, 2.959, 11.427], [0.095, 7.131, 17.962], [6.457, 6.632, 12.098], [7.328, 9.604, 16.562], [9.554, 8.825, 18.376], [1.221, 5.614, 16.512], [0.474, 9.1, 11.965], [5.38, 6.872, 14.516], [2.663, 6.714, 17.762], [5.745, 1.086, 17.747], [7.959, 0.088, 13.429], [2.008, 2.415, 15.313], [0.242, 10.288, 18.066], [1.236, 4.281, 14.827], [2.257, 9.96, 12.025], [3.74, 8.482, 15.856], [0.005, 6.731, 15.0], [6.212, 2.743, 14.179], [1.098, 5.796, 13.728]]}, "structure_after_r2SCAN": {"cell_angstrom": [10.5, 10.5, 29.0], "elements": "O O O O Si O Si O O O O O Si O O Si Si Si O Si Si O O O Si O Si O O Si O O O Si O O O O O Si Si O O Si O O O O O Si Si O O O O O O Si Si O Si O O O Si Si O O Si O O Si O O Hf Hf O O O O O O O O O Hf Hf O Hf O Hf Hf Hf Hf O O Hf O Hf O O O O O O O O Hf Hf O Hf Hf Hf O O O Hf O O O O O O Hf O Hf O O O O O O Hf Hf O O O Hf O O O O Hf Hf O Lu O O Ga Ga Lu Ga O O O Lu Lu O O O O O O Ga", "tags": "10110000110111101011100100001110110111110001000101110100000011100101001011211212112221121211122221221211121222221122222121121111121221211112221211111111111111111111", "positions_angstrom": [[3.662, 7.89, 10.525], [8.443, 6.073, 7.888], [6.286, 3.924, 11.91], [5.578, 6.17, 17.859], [9.724, 2.888, 8.369], [2.887, 0.908, 8.074], [4.263, 3.494, 7.042], [10.034, 6.24, 5.878], [0.775, 9.106, 10.17], [0.7, 1.281, 11.998], [4.219, 4.968, 6.375], [9.978, 6.469, 10.261], [3.649, 1.747, 9.261], [4.937, 5.553, 10.296], [9.032, 7.951, 16.017], [7.697, 0.242, 5.899], [2.27, 1.04, 12.07], [8.454, 5.959, 6.255], [9.758, 9.464, 12.952], [0.862, 6.084, 11.034], [6.344, 5.326, 11.083], [3.634, 6.554, 8.237], [2.22, 6.694, 6.072], [8.519, 2.452, 12.713], [1.938, 1.7, 6.988], [7.77, 4.581, 5.665], [6.352, 8.117, 6.159], [4.83, 7.526, 6.014], [7.668, 5.156, 10.14], [5.841, 0.331, 10.699], [6.575, 1.22, 11.858], [3.028, 2.708, 6.286], [8.899, 8.747, 8.98], [8.988, 5.59, 9.308], [8.655, 2.882, 7.182], [9.29, 2.04, 9.648], [6.934, 8.705, 13.683], [0.617, 4.732, 11.964], [2.897, 1.698, 10.688], [6.918, 2.655, 12.685], [7.491, 9.409, 8.542], [9.236, 10.458, 5.456], [0.541, 7.594, 7.973], [3.702, 8.862, 11.804], [6.641, 9.567, 5.427], [3.904, 3.24, 8.634], [10.012, 4.357, 9.004], [6.874, 9.846, 9.973], [6.643, 8.289, 7.742], [3.64, 6.426, 9.826], [9.17, 6.496, 15.27], [4.834, 9.958, 11.572], [7.672, 0.173, 7.533], [3.9, 8.075, 13.154], [0.144, 10.117, 7.74], [0.609, 8.67, 5.572], [5.844, 3.1, 6.871], [0.024, 8.908, 8.821], [0.727, 7.261, 6.373], [7.322, 1.73, 5.347], [4.044, 7.165, 14.477], [2.942, 1.48, 13.42], [2.202, 5.754, 10.192], [1.306, 0.767, 5.815], [0.179, 10.134, 6.11], [6.804, 7.117, 13.532], [0.671, 2.4, 7.788], [8.166, 6.373, 14.008], [3.73, 6.478, 6.639], [7.495, 7.1, 5.613], [5.133, 1.165, 9.533], [7.357, 3.101, 6.253], [5.497, 1.197, 19.833], [4.49, 1.536, 16.029], [8.006, 6.43, 23.067], [1.607, 3.034, 19.258], [3.024, 7.982, 19.407], [9.154, 1.181, 23.494], [0.636, 1.368, 16.449], [9.48, 2.932, 21.682], [0.605, 3.878, 17.62], [8.599, 6.937, 18.735], [3.903, 4.677, 23.492], [1.506, 2.928, 21.489], [1.467, 8.18, 23.447], [2.017, 9.783, 19.364], [7.083, 2.678, 19.311], [9.155, 8.179, 23.495], [4.276, 1.294, 18.056], [6.754, 2.933, 21.482], [4.414, 7.954, 17.702], [6.558, 1.889, 16.118], [6.836, 6.342, 19.412], [8.006, 2.931, 23.068], [3.909, 8.184, 23.491], [6.713, 8.182, 23.436], [5.345, 8.183, 21.961], [10.688, 1.544, 19.532], [10.597, 8.181, 21.972], [3.908, 1.181, 23.491], [7.985, 4.501, 19.342], [4.225, 2.931, 21.674], [6.289, 8.638, 17.368], [2.893, 6.024, 14.441], [5.843, 8.176, 19.798], [4.23, 6.431, 21.682], [8.113, 1.034, 19.665], [5.345, 1.183, 21.961], [8.009, -0.571, 23.068], [1.464, 1.182, 23.449], [10.597, 1.182, 21.974], [2.759, 2.929, 23.072], [6.857, -0.482, 19.228], [1.163, 7.171, 12.194], [9.478, 6.434, 21.676], [6.708, 4.682, 23.439], [2.759, 6.431, 23.072], [6.756, 6.429, 21.48], [1.508, 6.434, 21.488], [5.562, 4.654, 19.903], [4.228, -0.567, 21.675], [2.871, 4.647, 19.723], [5.712, 3.108, 17.768], [2.763, -0.57, 23.073], [8.604, 9.675, 17.991], [9.506, 5.018, 18.177], [7.746, 0.275, 15.433], [8.249, 2.404, 17.414], [2.716, 1.249, 19.435], [1.461, 4.685, 23.44], [3.666, 9.882, 18.006], [9.151, 4.683, 23.491], [5.342, 4.68, 21.963], [4.342, 4.602, 18.317], [6.713, 1.184, 23.435], [3.064, 3.066, 17.626], [10.786, 4.79, 19.884], [9.818, 0.989, 17.812], [8.88, 5.306, 16.319], [9.481, -0.569, 21.682], [1.507, -0.57, 21.492], [6.756, -0.57, 21.482], [1.758, 6.407, 19.432], [10.593, 4.684, 21.967], [0.436, 8.115, 19.886], [10.062, 2.824, 11.399], [0.46, 6.586, 17.781], [6.563, 6.629, 11.994], [7.671, 9.155, 16.337], [9.926, 8.215, 18.197], [1.568, 5.328, 16.3], [0.588, 8.962, 11.956], [5.548, 6.534, 14.408], [3.07, 6.1, 17.629], [6.236, 0.595, 17.648], [8.07, -0.068, 13.342], [2.352, 2.045, 15.366], [0.631, 9.698, 17.964], [1.552, 3.869, 14.694], [2.361, 9.819, 12.015], [3.877, 8.026, 15.816], [0.221, 6.294, 14.791], [6.442, 2.522, 14.202], [1.336, 5.362, 13.59]]}, "run_times": ["melt and quench of 2 cells with the learned potential PET-MAD, 64 runs (164 atoms): 2,019 to 6,539 s each on 4 vCPUs (AMD EPYC, Intel Xeon).", "r²SCAN relaxation, 128 runs (164 atoms): 152 to 1,283 s each on 16 vCPUs (AMD EPYC, Intel Xeon).", "HSE06 single point, 3 runs (164 atoms): 629 to 732 s each on 16 vCPUs (AMD EPYC)."]}